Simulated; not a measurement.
{"formula": "In3PO4", "space_group": "P6_3", "property": "point defect", "of": {"defect": "interstitial O"}, "method": {"name": "HSE06 supercell at one k-point, with the atoms held where r²SCAN left them after a search in PBEsol, and corrected for its size", "program": "VASP 6.6.1, with our DFT code for the band gap and the permittivities, our DFT code for the step to the valence-band top, and pydefect 0.10.1 for the correction", "known_error": "This sort of defect wasn't checked systematically, but donors' levels deeper than 0.1 eV were 0.3 eV from measured ones on average, and anion vacancies' 0.5 eV. Any check of this hybrid's levels against measurement, here or in the notes, used r²SCAN's step from the supercell's highest filled level to the valence-band top. None was repeated with the hybrid's own step, which is used here. That step is calculated in our DFT code, and is taken to be the same in VASP."}, "notes": ["Charges from 0 to −2 were calculated, in a supercell of 48 atoms whose images lie 9.6 Å apart. There, at one mean-value k-point, away from Γ, VASP relaxed nine defect structures with PBEsol, and then, with r²SCAN, the best at each charge that the defect held. A relaxation stops, often at its first step in the second functional, once it is predicted to gain under 4 meV more in the first or 8 meV in the second, and that gain is counted. One that runs out of steps may have up to 50 meV left. The size correction (after Kumagai and Oba) uses a static permittivity of 19.4 to 19.8 by axis.", "Only its likeliest places were calculated, so a lower one may have been missed. Only the nearest neighbours are listed, so longer bonds may be left out.", "The remaining notes are on the crystal's structure and ground state.", "The gap of an oxide of Zn, Cd, In or tetravalent Sn in r²SCAN is often half the real one."], "structure": {"cell": {"a": 8.324, "c": 4.835}, "sites": [["In", "6c", 0.0871, 0.351, 0], ["P", "2b", "1/3", "2/3", 0.5107], ["O", "2b", "1/3", "2/3", 0.1896], ["O", "6c", 0.1319, 0.5513, 0.6177]], "relaxed_in": "r²SCAN", "starting_structure": "a calculated one, made by putting other elements into a structure from the Materials Project or the Crystallography Open Database and relaxing it with the learned potential PET-OMat"}, "values": {"host_band_gap_eV": 1.18, "stable_charges": [0, -2], "further_charges_may_be_stable": true, "transition_levels": [{"charges": "0/-2", "above_valence_band_eV": 0.61, "below_conduction_band_eV": 0.57}]}, "ground_state": {"method": "r²SCAN", "program": "our DFT code", "energy_above_hull_meV_per_atom": 51, "magnetic_order": "none"}, "notes_on_the_results": {"notes": ["VASP then ran HSE06 on four of the defect's structures and on the perfect cell, with the atoms held. Those are the states that were stable in r²SCAN or might become so, and the hybrid hasn't tested any other charge. The valence-band top is the perfect cell's highest level, moved by HSE06's own step from its k-point to the true top, and the gap of 1.2 eV is HSE06's by our DFT code. The step from the perfect cell's highest filled level to the valence-band top is 0.30 eV, by two HSE06 runs in our DFT code on r²SCAN's structures: the perfect supercell at its one k-point, and the crystal's own cell on a k-mesh. Having only one k-point shifts that level, usually downwards through the exact exchange, and counting the step from it cancels that error.", "As the Fermi level rises through the gap, the defect's charge goes from 0 to −2. (0/−2) lies 0.61 eV above the valence-band top and 0.57 eV below the conduction-band bottom. It takes more than one electron at once, but there the charge −1 lies 0.00 eV higher, so near that a negative U isn't shown. No positive state was found to be stable in the gap.", "Counting from the valence-band top, the study from r²SCAN's energies, in the same gap, has (0/−1) at 0.53 eV; (−1/−2) at 0.59 eV.", "At a charge of −2, it has 4 In at 2.16 to 2.48 Å, and one In atom has moved 1.5 Å off its site. At a charge of 0, it has 3 In at 2.02 to 2.25 Å, and 2 In atoms have moved 0.7 to 0.8 Å off their sites.", "No run was made at a positive charge, since the search stops where PBEsol shows no level of the defect's own for more holes, so such a state isn't ruled out."]}, "run_times": {"this_property": ["Our DFT code, r²SCAN single point (16 atoms, 45 k-points): 10 s on 4 vCPUs (Intel Xeon).", "Our DFT code, HSE06 single point with band energies (16 atoms, 96 k-points, bands at 4 k-points): 3.0 min on 16 vCPUs (AMD EPYC).", "Our DFT code, r²SCAN single point with band energies (16 atoms, 96 k-points, bands at 4 k-points): 21 s on 4 vCPUs (AMD EPYC).", "Our DFT code, r²SCAN DFPT Γ-point phonons, permittivity and Born charges with their ground state (16 atoms, 96 k-points, further k-points of its own for the field's response): 85 s on 16 vCPUs (AMD EPYC).", "pydefect, finite-size charge corrections, 12 runs: 2 to 3 s each on 4 vCPUs, summing to 31 s.", "Our DFT code, HSE06 single point of the perfect supercell for the step to the valence-band top (48 atoms, 1 k-point): 39 s on 16 vCPUs (Intel Xeon).", "Our DFT code, HSE06 single point with band edges for the step to the valence-band top (16 atoms, 80 k-points): 73 s on 16 vCPUs (Intel Xeon).", "Its runs, timed or not, include those on the perfect crystal, and the semilocal search for the defect's structures."]}}